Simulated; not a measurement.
{"formula": "MnGeO3", "space_group": "Pbca", "property": "relaxed structure and ground state", "method": {"name": "MS2", "program": "VASP 6.6.1", "in_general": "The crystal is relaxed with density functional theory in VASP, a plane-wave PAW code, using MS2, a meta-GGA functional, with spin. DFT starts from a learned potential's guess (PET-MAD or PET-OMat) where that lies near the starting structure, and from the starting structure too where the guess goes far. A few collinear magnetic orders are tried wherever a moment survives, and the relaxation keeps the starting symmetry unless such an order lowers it. All this is at 0 K, for perfectly ordered crystals, without zero-point energy, spin–orbit coupling, a Hubbard U or long-range dispersion forces. VASP gives the energies, forces and stresses, and our own optimiser moves the atoms and the cell, with the stress corrected for the finite cutoff. In our tests, runs on one structure settled in states up to 0.17 eV per atom apart, and volumes were up to 8% too small."}, "values": {"volume_Å3_per_atom": 12.22, "density_g_per_cm3": 4.77, "formation_energy_eV_per_atom": -1.701, "band_gap_eV": 0.65, "least_direct_gap_eV": 0.71, "magnetic_order": "antiferromagnetic", "net_spin_moment_μB_per_formula_unit": 0.0, "largest_atomic_spin_moment_μB": 4.11}, "structure": {"cell": {"a": 5.458, "b": 19.324, "c": 9.273}, "sites": [["Mn", "8c", 0.1374, 0.1231, 0.1518], ["Mn", "8c", 0.149, 0.1227, 0.5122], ["Ge", "8c", 0.0411, 0.7293, 0.6579], ["Ge", "8c", 0.2029, 0.028, 0.8356], ["O", "8c", 0.0267, 0.6803, 0.1626], ["O", "8c", 0.0487, 0.6898, 0.4894], ["O", "8c", 0.111, 0.5556, 0.685], ["O", "8c", 0.1759, 0.5693, 0.9853], ["O", "8c", 0.1752, 0.1932, 0.7209], ["O", "8c", 0.1984, 0.5629, 0.3372]], "relaxed_in": "MS2", "starting_structure": "a calculated one from the Materials Project", "before_relaxation": {"space_group": "Pbca", "cell": {"a": 5.474, "b": 19.251, "c": 9.21}, "sites": [["Mn", "8c", 0.1404, 0.1235, 0.1537], ["Mn", "8c", 0.1486, 0.1225, 0.5171], ["Ge", "8c", 0.0368, 0.7293, 0.6567], ["Ge", "8c", 0.1989, 0.0273, 0.8374], ["O", "8c", 0.0247, 0.6803, 0.16], ["O", "8c", 0.0458, 0.6894, 0.4887], ["O", "8c", 0.1146, 0.555, 0.6852], ["O", "8c", 0.1773, 0.5692, 0.9854], ["O", "8c", 0.1793, 0.1936, 0.7212], ["O", "8c", 0.1948, 0.5635, 0.3398]]}}, "notes_on_the_results": {"notes": ["Relaxed MnGeO₃: space group Pbca, 80 atoms in the primitive cell, 12.22 Å³ per atom, 4.77 g/cm³", "Neighbours: Mn1 has 6 O at 2.10 to 2.26 Å [MnO₆ octahedron, angles 80 to 100°]. Mn2 has 6 O at 2.05 to 2.44 Å [MnO₆ octahedron, uneven bonds, angles 71 to 110°]. Ge1 and Ge2 have 4 O at 1.73 to 1.81 Å [GeO₄ tetrahedron, angles 96 to 117°]. O1 and O6 have 1 Ge at 1.75 to 1.76 Å and 3 Mn at 2.14 to 2.26 Å. O2 and O4 have 1 Ge at 1.73 to 1.74 Å and 2 Mn at 2.05 to 2.12 Å. O3 and O5 have 2 Ge at 1.77 to 1.81 Å (122 to 129° apart) and 1 Mn at 2.37 to 2.44 Å. The shortest Mn–Ge distance is 2.99 Å, Mn–Mn 3.07 Å and Ge–Ge 3.16 Å.", "Formation energy: −1.701 eV per atom, from antiferromagnetic distorted δ-Mn (space group I4/mmm, not its usual form), Ge (space group Fd-3m) and O₂ molecules.", "Magnetism: antiferromagnetic, with no net moment. Spins are opposed in all of the Mn1–Mn2 pairs at 3.07 Å and in all at 3.18 Å. The spins form (120) layers 1.0 to 1.4 Å apart, two up and two down. The moments within atomic spheres, whose radii are about 0.4 of each atom's shortest bond and so grow with it, are Mn1 ±4.11, Mn2 ±4.05 μB. A doubled cell would be over our limit of 80 atoms, so spins that are one cell apart were parallel in every start.", "This is the lowest state found from nine collinear starts. On the structure relaxed from parallel spins, rougher runs with fewer k-points give the states these energies in meV per Mn, by the share of pairs that are opposed: this order (all of Mn1–Mn2 at 3.12 Å, all of Mn1–Mn1 at 3.27 Å, all of Mn2–Mn2 at 5.00 Å and half of Mn1–Mn2 at 5.06 Å), −21; all of Mn1–Mn2 at 3.12 Å, all of Mn1–Mn1 at 3.27 Å, all of Mn2–Mn2 at 5.00 Å and none of Mn1–Mn2 at 5.06 Å, −21; all of Mn1–Mn2 at 3.12 Å, none of Mn1–Mn1 at 3.27 Å, all of Mn2–Mn2 at 5.00 Å and none of Mn1–Mn2 at 5.06 Å, −20; parallel, 0. With each relaxed and with the full k-points, this state lies 23 meV per Mn below parallel spins. The list leaves out further states, from −19.8 up.", "Band gap (MS2): 0.65 eV, indirect, from the zone-boundary point k = (0.5, 0, 0) to Γ. The least direct gap is 0.71 eV, at Γ. Here k is in the reciprocal axes of the conventional cell."]}, "run_times": {"this_calculation": ["The learned potential PET-OMat, first guess at the structure, which DFT may not use (80 atoms): 13 s on 4 vCPUs (AMD EPYC).", "VASP, MS2 single point, 10 runs (80 atoms, spin-polarised, light settings): from 48 min (6 k-points) to 3.6 h (12 k-points) on 16 vCPUs (AMD EPYC), summing to 13 h.", "VASP, MS2 single point, 4 runs (80 atoms, spin-polarised): from 79 min (24 k-points) to 3.1 h (48 k-points) on 32 vCPUs (AMD EPYC), summing to 7.7 h.", "The learned potential PET-OMat, finite-difference Hessian to precondition DFT's relaxation, 3 runs (80 atoms): 17 to 22 s each on 4 vCPUs, summing to 58 s.", "VASP, MS2 relaxation, 3 runs (80 atoms, 12 k-points, spin-polarised): from 3.2 h (6 steps) to 8.9 h (5 steps) on 32 vCPUs, summing to 19 h.", "VASP, MS2 single point with band energies (80 atoms, 24 k-points, bands at 60 k-points, spin-polarised): 6.5 h on 32 vCPUs (AMD EPYC).", "Together these used 1263 vCPU-hours."]}}